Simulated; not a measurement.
{"property": "hyperfine couplings of a paramagnetic defect, as ESR and ENDOR would see them", "host": "zinc-blende InP", "formula": "InP", "defect": "C on a site of P next to C on a site of P", "symbol": "C_P–C_P", "charge": 1, "spin_S": "1/2", "method": "Every coupling is calculated by DFT, and not measured, in the plane-wave PAW program VASP 6.6.1 (a patched build), with the tensors as in Szász, Hornos, Marsman and Gali (Phys. Rev. B 88, 075202). Each is under its method's name: the screened hybrid HSE06; DD-PBE0, an unscreened hybrid with a share of 1/ε∞ = 0.103 of exact exchange (with ε∞ from r²SCAN in our DFT code); the meta-GGA r²SCAN; or the GGA PBEsol. With less exact exchange a trapped carrier tends to spread further. The cell has 216 sites, on r²SCAN's lattice from our DFT code, with one mean-value k-point, a cutoff of 400 eV and the PAW files C, In and P_GW. The starting structure and the spin came from an earlier search over sites, shapes and spins, in r²SCAN and HSE06 in our DFT code. HSE06 relaxed it at that spin, aiming at forces under 0.05 eV/Å. Each method was then made self-consistent at that one structure and spin, from HSE06's orbitals. To show the one k-point's error, which is probably smaller in the hybrids, PBEsol was also run on a 2×2×2 Monkhorst–Pack mesh. The contact term includes VASP's perturbative term for the core's polarisation at C, which VASP finds with a GGA's potential in every method. It leaves out the frozen core's polarisation at In and P. No quadrupole coupling is given for In, as the field gradient there depends too much on the PAW file or on spin–orbit coupling. The calculation is scalar-relativistic, with no spin–orbit coupling, and so has no g shift and no orbital term. It has no vibrations either. Nuclear spins, moments and abundances are from EasySpin's table, after Stone (IAEA INDC(NDS)-0658 and 0650).", "lab_check": "For nuclei other than transition-metal guests' own, the method passed its check against 73 measured couplings of 45 centres: HSE06's median error in a coupling's size was 7%, with 65 within 30%. DD-PBE0's was 7%, r²SCAN's 10% and PBEsol's 19%. HSE06's median error in 16 measured quadrupole couplings' sizes was 8%, and 58 of 71 centres had the point group of their source's model. Signs weren't checked, and many of the measured values were read from abstracts or from others' tables. Another 8 measured centres have no finished calculation.", "known_error": "In tests in HSE06 on a few centres, the largest coupling of the atom with the most spin changed by up to 7% in a cell twice as large (5 centres, in SiC, AlN, Si₃N₄ and HfO₂), by up to 3% with a higher cutoff and finer grids (9 centres), and by under 1% when relaxed further (10). In the first two of those tests, weaker couplings changed by up to 11% and 6%. All of those were at the Γ point. For five more centres in smaller cells of InGaZnO₄, In₂O₃ and ZnO, three of them at a mean-value point, the higher cutoff and finer grids changed none by over 4%. In narrower gaps the spin reaches further, and the errors are larger: for Se⁺ in Si, in PBEsol, 512 sites on a mesh changed the nearest Si's coupling by about 20%, and a weaker one by over a factor of two. Each PAW file was tested on a few small radicals or free ions, against all-electron X2C in PySCF in the same functional, with the coupling's operator by our own code. Each isotope below has VASP's error in a for the worst test with s-like spin, and for the worst with pure p or d spin, whose a comes from polarisation alone, where there was such a test. Those errors are percentages of the all-electron HSE06 value, and a positive one lies on the side away from zero. With p or d spin, much of r²SCAN's and PBEsol's difference from HSE06 in a is this error in the core's treatment, so b and the atoms' spins compare the functionals more fairly. The field gradients weren't tested in that way. Quadrupole couplings of B, Zn, Ga, Ge and In may be somewhat off. Searching 61 defects again, with three times the random moves, found a lower state at 7 of their 183 stable charges (4%).", "definitions": "Couplings are for H = S·A·I, with the state's whole spin S, and include the sign of the isotope's magnetic moment. The isotropic part a is the contact term. The axial part b is half of the dipolar principal value of largest size, so an axial tensor has a + 2b along its axis and a − b across it. At g = 2, 28.0 MHz splits a line by 1 mT. Vzz is the electric field gradient's principal value of largest size, and η is |Vxx − Vyy|/|Vzz|. In the methods other than HSE06, b and Vzz are from the principal values whose axes lie nearest to HSE06's. An atom's spin is the net spin, in electrons, of all the space that is nearer to it than to any other atom, so a vacancy's is shared among its neighbours. The parts by angular momentum are those within its PAW sphere, which misses much of a diffuse orbital and can take in some of a neighbour's. Places are in Å from the defect's middle. They and the axes are in the Cartesian frame of the primitive cell below. A small v is a vacancy.", "notes": ["In the search this charge was never the lowest, at any Fermi level in the gap, so it would be seen only out of equilibrium, as after light or irradiation."], "structure_in_HSE06": {"in_words": "One C lies 0.94 Å from a 4-fold site of P, with 1 C at 1.26 Å and 3 In at 2.35 to 2.82 Å. One C lies 0.32 Å from a 4-fold site of P, with 1 C at 1.26 Å and 3 In at 2.34 to 2.57 Å. A 4-fold site of P is empty, 3.26 Å from the C and 4.50 Å from the C. Those two atoms are 1.26 Å apart. Of the host's other atoms, these have drawn together: In–In from 4.18 to 3.08 Å.", "atoms_as_element_x_y_z_spin": ["C 0.12 -0.47 0.47 0.00", "C -0.07 -1.35 1.35 0.00", "In 1.40 0.92 -0.92 0.08", "In 1.37 -2.65 2.65 0.00", "In 1.50 3.10 -3.10 0.07", "In -1.56 0.50 -3.18 0.18", "In -1.57 3.19 -0.49 0.18", "In -1.52 0.35 2.61 0.00", "In -1.52 -2.61 -0.35 0.00"]}, "spin_on_all_atoms_by_element": {"HSE06": {"C": 0.0, "In": 0.61, "P": 0.39}, "DD-PBE0": {"C": 0.0, "In": 0.59, "P": 0.41}, "r²SCAN": {"C": 0.0, "In": 0.58, "P": 0.42}, "PBEsol": {"C": 0.0, "In": 0.56, "P": 0.44}, "PBEsol on the mesh": {"C": 0.0, "In": 0.56, "P": 0.43}}, "isotopes": {"¹³C": {"I": "1/2", "γ/2π_MHz/T": 10.708, "natural_abundance_percent": 1.07, "tests_on_radicals": {"with s-like spin": {"all_electron_a_in_HSE06_MHz": 288, "VASP's_error_percent": {"HSE06": 1, "r²SCAN": 9, "PBEsol": 5}}, "with pure p spin": {"all_electron_a_in_HSE06_MHz": 83.2, "VASP's_error_percent": {"HSE06": 5, "r²SCAN": 40, "PBEsol": 19}}, "VASP's_error_in_b_in_HSE06_percent": 3}}, "¹¹⁵In": {"I": "9/2", "γ/2π_MHz/T": 9.386, "Q_barn": 0.77, "natural_abundance_percent": 95.71, "tests_on_radicals": {"with s-like spin": {"all_electron_a_in_HSE06_MHz": 3007, "VASP's_error_percent": {"HSE06": -1, "r²SCAN": 1, "PBEsol": 4}}, "with pure p spin": {"all_electron_a_in_HSE06_MHz": -489, "VASP's_error_percent": {"HSE06": 8, "r²SCAN": 53, "PBEsol": 2}}, "VASP's_error_in_b_in_HSE06_percent": 2}}, "³¹P": {"I": "1/2", "γ/2π_MHz/T": 17.251, "natural_abundance_percent": 100.0, "tests_on_radicals": {"with s-like spin": {"all_electron_a_in_HSE06_MHz": 1159, "VASP's_error_percent": {"HSE06": 2, "r²SCAN": -4, "PBEsol": 3}}, "with pure p spin": {"all_electron_a_in_HSE06_MHz": 131, "VASP's_error_percent": {"HSE06": 14, "r²SCAN": -21, "PBEsol": 31}}, "VASP's_error_in_b_in_HSE06_percent": -1}}}, "about_the_shells": "No symmetry was imposed on the runs. The approximate point group has those of the crystal's operations that keep the nearby atoms within 0.07 Å (0.2 Å in a flexible network, if its bonds match), and the main spins and their couplings within 15%, in HSE06 or on a mesh if one was run. Spins and tensors are averaged over it, since the supercell and its k-point often have less symmetry than the defect. Where they split like nuclei by more than that, the group found is too low. A shell is the nuclei of one element that lie about as far from the defect's middle and whose principal values match within about 5% of the largest, by symmetry or by chance. Its values are their mean, and its place, neighbours and axis are those of one of them. Only the defect's own atoms, those with the most spin and the most strongly coupled are given, and none that lies nearly as close to the defect's image in the next cell. The values are for one frozen structure, whose spin can be gathered on fewer atoms than ESR finds. A real centre that hops or tunnels between like distortions shows their average, and one on another of the host's sites may differ.", "approximate_point_group": "Cs", "shells": [{"nucleus": "¹³C", "count": 1, "role": "the defect's own", "place_Å": "0.12 -0.47 0.47", "from_the_nearest_atom_with_the_most_spin_Å": 4.14, "neighbours": "1 C at 1.26 Å and 1 In at 2.35 Å", "spin_on_each_atom": {"HSE06": -0.001, "DD-PBE0": 0.0, "r²SCAN": -0.002, "PBEsol": 0.001, "PBEsol on the mesh": 0.002}, "spin_in_its_sphere_in_HSE06": {"s": -0.001, "p": -0.001}, "isotropic_a_MHz": {"HSE06": -4.53, "DD-PBE0": -3.37, "r²SCAN": -5.32, "PBEsol": -2.33, "PBEsol on the mesh": -0.89}, "core's_part_of_a_in_HSE06_MHz": 0.15, "axial_b_MHz": {"HSE06": 0.12, "DD-PBE0": 0.11, "r²SCAN": 0.13, "PBEsol": 0.11, "PBEsol on the mesh": 0.1}, "principal_values_in_HSE06_MHz": [-4.72, -4.57, -4.29], "axis_of_b_in_HSE06": "1.00 -0.04 0.04"}, {"nucleus": "¹³C", "count": 1, "role": "the defect's own", "place_Å": "-0.07 -1.35 1.35", "from_the_nearest_atom_with_the_most_spin_Å": 5.12, "neighbours": "1 C at 1.26 Å and 3 In at 2.34 to 2.57 Å", "spin_on_each_atom": {"HSE06": -0.001, "DD-PBE0": -0.001, "r²SCAN": -0.001, "PBEsol": -0.001, "PBEsol on the mesh": -0.001}, "spin_in_its_sphere_in_HSE06": {"p": -0.001}, "isotropic_a_MHz": {"HSE06": -1.06, "DD-PBE0": -0.73, "r²SCAN": -1.05, "PBEsol": -0.37, "PBEsol on the mesh": -0.48}, "core's_part_of_a_in_HSE06_MHz": 0.09, "axial_b_MHz": {"HSE06": 0.0, "DD-PBE0": 0.02, "r²SCAN": -0.04, "PBEsol": 0.04, "PBEsol on the mesh": 0.06}, "principal_values_in_HSE06_MHz": [-1.06, -1.06, -1.06]}, {"nucleus": "¹¹⁵In", "count": 2, "role": "the one with the most spin in HSE06", "place_Å": "-1.57 3.19 -0.49", "neighbours": "3 P at 2.55 to 2.60 Å", "spin_on_each_atom": {"HSE06": 0.179, "DD-PBE0": 0.165, "r²SCAN": 0.169, "PBEsol": 0.148, "PBEsol on the mesh": 0.151}, "spin_in_its_sphere_in_HSE06": {"s": 0.04, "p": 0.087, "d": 0.005}, "isotropic_a_MHz": {"HSE06": 985, "DD-PBE0": 946, "r²SCAN": 974, "PBEsol": 895, "PBEsol on the mesh": 922}, "axial_b_MHz": {"HSE06": 51.2, "DD-PBE0": 47.6, "r²SCAN": 50.9, "PBEsol": 42.0, "PBEsol on the mesh": 42.8}, "principal_values_in_HSE06_MHz": [1087, 938, 930], "axis_of_b_in_HSE06": "-0.47 0.62 0.63"}, {"nucleus": "¹¹⁵In", "count": 1, "place_Å": "1.40 0.92 -0.92", "from_the_nearest_atom_with_the_most_spin_Å": 3.75, "neighbours": "1 C at 2.35 Å, 2 P at 2.61 Å and 1 In at 3.08 Å", "spin_on_each_atom": {"HSE06": 0.085, "DD-PBE0": 0.085, "r²SCAN": 0.08, "PBEsol": 0.086, "PBEsol on the mesh": 0.075}, "spin_in_its_sphere_in_HSE06": {"s": 0.032, "p": 0.033, "d": 0.01}, "isotropic_a_MHz": {"DD-PBE0": 910, "r²SCAN": 919, "PBEsol": 959, "PBEsol on the mesh": 733}, "axial_b_MHz": {"HSE06": 29.7, "DD-PBE0": 26.6, "r²SCAN": 31.2, "PBEsol": 22.9, "PBEsol on the mesh": 20.9}, "principal_values_in_HSE06_MHz": [925, 839, 833], "axis_of_b_in_HSE06": "-0.16 -0.70 0.70"}, {"nucleus": "¹¹⁵In", "count": 1, "place_Å": "1.50 3.10 -3.10", "from_the_nearest_atom_with_the_most_spin_Å": 4.02, "neighbours": "3 P at 2.56 to 2.63 Å and 1 In at 3.08 Å", "spin_on_each_atom": {"HSE06": 0.069, "DD-PBE0": 0.064, "r²SCAN": 0.066, "PBEsol": 0.059, "PBEsol on the mesh": 0.067}, "spin_in_its_sphere_in_HSE06": {"s": 0.018, "p": 0.036, "d": 0.011}, "isotropic_a_MHz": {"PBEsol": 384, "PBEsol on the mesh": 535}, "axial_b_MHz": {"HSE06": 26.1, "DD-PBE0": 23.5, "r²SCAN": 27.1, "PBEsol": 19.8, "PBEsol on the mesh": 21.6}, "principal_values_in_HSE06_MHz": [512, 436, 432], "axis_of_b_in_HSE06": "-0.19 -0.69 0.69"}, {"nucleus": "³¹P", "count": 2, "place_Å": "-3.02 1.85 -4.77", "from_the_nearest_atom_with_the_most_spin_Å": 2.55, "neighbours": "4 In at 2.55 to 2.57 Å", "spin_on_each_atom": {"HSE06": 0.043, "DD-PBE0": 0.042, "r²SCAN": 0.044, "PBEsol": 0.04, "PBEsol on the mesh": 0.042}, "spin_in_its_sphere_in_HSE06": {"s": 0.004, "p": 0.02, "d": 0.001}, "isotropic_a_MHz": {"HSE06": 77.1, "DD-PBE0": 74.2, "r²SCAN": 81.9, "PBEsol": 75.1, "PBEsol on the mesh": 66.2}, "axial_b_MHz": {"HSE06": 13.2, "DD-PBE0": 12.9, "r²SCAN": 13.4, "PBEsol": 11.7, "PBEsol on the mesh": 12.9}, "principal_values_in_HSE06_MHz": [104, 64.7, 63.2], "axis_of_b_in_HSE06": "0.66 -0.34 0.67"}, {"nucleus": "³¹P", "count": 2, "place_Å": "-2.98 1.78 1.10", "from_the_nearest_atom_with_the_most_spin_Å": 2.56, "neighbours": "4 In at 2.54 to 2.60 Å", "spin_on_each_atom": {"HSE06": 0.047, "DD-PBE0": 0.047, "r²SCAN": 0.049, "PBEsol": 0.045, "PBEsol on the mesh": 0.043}, "spin_in_its_sphere_in_HSE06": {"s": 0.004, "p": 0.023, "d": 0.001}, "isotropic_a_MHz": {"HSE06": 71.6, "DD-PBE0": 65.2, "r²SCAN": 75.7, "PBEsol": 61.3, "PBEsol on the mesh": 69.8}, "axial_b_MHz": {"HSE06": 15.1, "DD-PBE0": 15.1, "r²SCAN": 15.5, "PBEsol": 14.3, "PBEsol on the mesh": 13.3}, "principal_values_in_HSE06_MHz": [102, 57.2, 55.8], "axis_of_b_in_HSE06": "-0.63 -0.37 0.69"}, {"nucleus": "³¹P", "count": 2, "place_Å": "2.87 1.84 1.03", "from_the_nearest_atom_with_the_most_spin_Å": 4.88, "neighbours": "4 In at 2.54 to 2.61 Å", "spin_on_each_atom": {"HSE06": 0.03, "DD-PBE0": 0.031, "r²SCAN": 0.033, "PBEsol": 0.031, "PBEsol on the mesh": 0.029}, "spin_in_its_sphere_in_HSE06": {"s": 0.004, "p": 0.014}, "isotropic_a_MHz": {"HSE06": 83.9, "DD-PBE0": 84.2, "r²SCAN": 88.3, "PBEsol": 89.0, "PBEsol on the mesh": 73.8}, "axial_b_MHz": {"HSE06": 8.84, "DD-PBE0": 8.87, "r²SCAN": 9.15, "PBEsol": 8.58, "PBEsol on the mesh": 8.41}, "principal_values_in_HSE06_MHz": [102, 75.7, 74.5], "axis_of_b_in_HSE06": "0.58 0.40 0.72"}], "agreement_between_methods": {"about": "Each is against HSE06. The overlap is 1 − Σ|s − s′|/Σ(|s| + |s′|) over all atoms, and is 1 where their spins are the same. The counts and the mean are over the shells above that have a principal value of 5 MHz or more in HSE06, and the mean is of the changes' sizes, in the principal value whose axis lies nearest to that of HSE06's largest.", "DD-PBE0": {"overlap_of_the_atoms'_spins": 0.96, "shells_with_the_same_sign_of_a": "6 of 6", "same_strongest_shell": true, "mean_change_in_the_largest_principal_value_percent": 4}, "r²SCAN": {"overlap_of_the_atoms'_spins": 0.97, "shells_with_the_same_sign_of_a": "6 of 6", "same_strongest_shell": true, "mean_change_in_the_largest_principal_value_percent": 4}, "PBEsol": {"overlap_of_the_atoms'_spins": 0.92, "shells_with_the_same_sign_of_a": "6 of 6", "same_strongest_shell": false, "mean_change_in_the_largest_principal_value_percent": 10}}, "host_crystal": {"space_group": "F-43m", "primitive_cell_Å": ["2.9534 -2.9534 0.0000", "-2.9534 0.0000 -2.9533", "2.9534 2.9534 0.0000"], "supercell_matrix": [[-3, -6, -3], [-3, 0, 3], [-3, 0, -3]], "nearest_image_Å": 17.7}, "run_times": ["a rough start in PBEsol or PBEsol+U, an HSE06 relaxation, and the couplings in HSE06 and then in the three other methods, and in PBEsol on a mesh, in VASP (216 atoms): 14,538 s on 32 vCPUs (AMD EPYC)."]}